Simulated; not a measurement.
{"formula": "Sr2RhSbO6", "space_group": "P2_1/c", "property": "point defect", "of": {"defect": "Si on Sb's site"}, "method": {"name": "r²SCAN supercell at one k-point, searched from several starting structures in PBEsol, corrected for its size, and set against HSE06's band edges", "program": "VASP 6.6.1, with our DFT code for the band edges and the permittivity, and pydefect 0.10.1 for the correction", "known_error": "Twenty-four acceptors' levels were 0.26 eV from measured ones on average, and mostly too deep; formation energies were 0.5 eV off for Schottky and Frenkel pairs, nearly all in halides, and a like calculation of neutral oxygen vacancies was 0.8 eV off."}, "notes": ["Charges from +1 to −1 were calculated, in a supercell of 80 atoms whose images lie 11.2 Å apart. There, at one mean-value k-point, away from Γ, VASP relaxed ten defect structures with PBEsol, and then, with r²SCAN, the best at each charge that the defect held. A relaxation stops, often at its first step in the second functional, once it is predicted to gain under 4 meV more in the first or 8 meV in the second, and that gain is counted. One that runs out of steps may have up to 50 meV left. The size correction (after Kumagai and Oba) uses a static permittivity of 14.4 to 15.7 by axis.", "This method can miss carriers that trap themselves on low-spin Co in its oxides, so it may miss one on Rh here, and a shallow level may in truth be deep.", "O₂ is taken as no richer than at 1000 K and 1 bar, and all else is at 0 K.", "Only the nearest neighbours are listed, so longer bonds may be left out."], "caution": "The crystal's structure or ground state is in some doubt; see the notes after the results.", "values": {"host_band_gap_eV": 2.03, "stable_charges": [0, -1], "transition_levels": [{"charges": "0/-1", "above_valence_band_eV": 0.12, "below_conduction_band_eV": 1.91, "kind": "shallow acceptor"}], "formation_energy_with_fermi_level_at_valence_band_top_eV": {"0": 3.82, "-1": 3.94}, "formation_energy_with_fermi_level_in_mid_gap_eV": 2.92, "growth_for_these_energies": {"favours_the_defect": "most", "chemical_potentials_from_elements_at_0_K_eV": {"Si": -7.89, "Sb": -3.14}, "in_equilibrium_with": ["the phases into which the crystal would decompose, in its place", "solid SrRh₂O₄ (structure by analogy)", "solid Sr₆Sb₂O₁₁ (structure by analogy)", "solid Sr₂Sb₂O₇ from the Materials Project", "solid Sr₆Rh₅O₁₅ from the Materials Project", "solid Sr₂SiO₄ from the Materials Project"]}}, "structure": {"cell": {"a": 5.649, "b": 5.61, "c": 9.743, "beta": 125.35}, "sites": [["Sr", "4e", 0.2438, 0.0292, 0.7491], ["Rh", "2a", 0, 0, 0], ["Sb", "2d", 0.5, 0, 0.5], ["O", "4e", 0.1867, 0.2125, 0.464], ["O", "4e", 0.253, 0.7211, 0.464], ["O", "4e", 0.3238, 0.0086, 0.255]], "relaxed_in": "r²SCAN", "starting_structure": "a calculated one from the Alexandria database"}, "ground_state": {"method": "r²SCAN", "program": "our DFT code", "energy_above_hull_meV_per_atom": 19, "magnetic_order": "none"}, "notes_on_the_results": {"notes": ["Aligned by the mean electrostatic potential, HSE06's valence-band top lies 1.05 eV below r²SCAN's, and its conduction-band bottom 0.19 eV above r²SCAN's, whose gap is 0.79 eV with the supercell's settings. These values leave out spin–orbit coupling, which narrows the ground state's gap by 0.04 eV. Unless it is said below, a deep level stays put while those edges move, so its depth changes by that edge's shift.", "The level (0/−1) is shallow: no deeper state of its hole was found by a search that began in PBEsol, and a hydrogen-like model with a calculated band mass of 2 free-electron masses binds it by roughly 0.12 eV.", "At a charge of −1, it has 6 O at 1.85 Å, where Sb had 6 O at 1.99 Å.", "These energies put the crystal 19 meV per atom above its competing phases of other formulas, which is within the functional's error, so it is taken as level with them, which narrows the chemical potentials' range or fixes them.", "The remaining notes are on the crystal's structure and ground state.", "In our tests on compounds of Rh, Ir, Pd, Pt or Au with oxygen or a halogen, so narrow a gap in r²SCAN was typically 45 to 65% narrower than HSE06's, which may itself be too wide."]}, "run_times": {"this_property": ["Our DFT code, r²SCAN single point (20 atoms, 36 k-points): 11 s on 4 vCPUs (Intel Xeon).", "Our DFT code, HSE06 single point with band energies (20 atoms, 75 k-points, bands at 1 k-point): 3.1 min on 16 vCPUs (Intel Xeon).", "Our DFT code, r²SCAN single point with band energies (20 atoms, 80 k-points, bands at 4 k-points): 16 s on 4 vCPUs (Intel Xeon).", "Our DFT code, r²SCAN DFPT Γ-point phonons, permittivity and Born charges with their ground state (20 atoms, 96 k-points, further k-points of its own for the field's response): 2.6 min on 16 vCPUs (Intel Xeon).", "pydefect, finite-size charge corrections, 10 runs: 2 to 3 s each on 4 vCPUs (AMD EPYC), summing to 22 s.", "Its runs, timed or not, include those on the perfect crystal, and any on an element, but not those behind its hull of competing phases."]}}